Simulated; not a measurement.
{"molecule": "RuH2Cl", "what": "How chlorodihydridoruthenium ionises, takes up an electron and breaks into ions, in the gas", "formula": "H2ClRu", "about": "Each species is calculated as one molecule in vacuum, in its lowest form found. Molecules are chosen to fill series, and some have never been made.", "series": ["The ions of MH2Cl, in the gas", "The ions of RuClX2, in the gas", "The ions of RuH2X, in the gas", "The ions of RuHₙCl, in the gas", "The ions of RuH₃₋ₙClₙ, in the gas", "The ions of RuH2Clₙ, in the gas", "Ions by the loss of H from MH2Cl, in the gas", "Ions by the loss of X from RuClX2, in the gas", "Ions by the loss of H from RuH2X, in the gas", "Ions by the loss of H from RuH₃₋ₙClₙ, in the gas", "Ions by the loss of H from RuH2Clₙ, in the gas", "Ions by the loss of Cl from MH2Cl, in the gas", "Ions by the loss of Cl from RuClX2, in the gas", "Ions by the loss of X from RuH2X, in the gas", "Ions by the loss of Cl from RuHₙCl, in the gas", "Ions by the loss of Cl from RuH₃₋ₙClₙ, in the gas"], "method": {"program": "PySCF 2.15.1, with density fitting. Our own code converges most of its orbitals, by direct minimisation, moves the atoms, and does some of its sums in a faster order.", "structures": "Relaxed in ωB97X-D3(BJ) and def2-TZVP (def2-SVP on C and H past 12 atoms), with core potentials beyond Kr, and with diffuse s and p functions for an anion. Differences of its forces gave the harmonic vibrations. Hirshfeld's charges and spins rest on spherical, spin-restricted Hartree–Fock atoms in their ground configurations, with fractional fillings.", "search": "A neutral's shapes, conformers and spins were searched with the learned potential OrbMol-v2, and then with DFT. Each ion was relaxed in its likely spins, first in def2-SVP, from the neutral's structure, from forms that the potential proposed and, with up to 8 atoms, from stretched and bent ones. It's the lowest form that any start reached, even if its bonds changed. Other isomers weren't searched for, and may lie lower.", "energies": "Differences of single points on those structures, with all electrons and scalar relativity (X2C), in x2c-TZVPPall with diffuse s, p and d functions (on H, x2c-TZVPall with a diffuse s). Each electronic state is the lowest found in ωB97X-D3(BJ), and the other methods start from it. Open shells are unrestricted, and so is a singlet where that was found to lower it. The main method is ωB97M-V, whose VV10 term is added after convergence, and B2GP-PLYP is a double hybrid. Each species has the spin that is lowest in ωB97M-V, unless all three other functionals put another lower. PBE0, and r²SCAN more so, tend to spread a hole or an extra electron too widely, which makes such ions too stable. An anion counts only if it holds its electron, in ωB97M-V and at its own structure, since the energy of one that doesn't depends on the basis.", "CCSD(T)": "On BHandHLYP's determinant of the same state, in x2c-QZVPPall with diffuse s to f functions (on H, x2c-TZVPPall with diffuse s and p). The empty orbitals are cut to the natural ones with fillings over about 10⁻⁴, and MP2 adds the rest. The valence is correlated, with the outer core of groups 1 to 12 and the filled d shell of groups 13 and 14. It isn't extrapolated to a complete basis.", "shared_terms": "Every method's value includes the same spin–orbit shift, from two-component X2C with Boettger's screening, in a split-valence basis, with 30% exact and 70% non-collinear Slater exchange, whose spin part is scaled where a transition metal's spin would otherwise change. In tests that scaling itself lowered a state by up to 0.14 eV (2% of an ionisation energy), and which states had it isn't recorded. The shift can also miss much of a degenerate level's lowering, which matters most in small radicals of heavy metals. Adiabatic values and thresholds are for 0 K, with the same unscaled zero-point energies. Vertical ones have none. An affinity is positive where the anion lies below the neutral."}, "checks_against_measurements": ["On 24 measured vertical ionisation energies of transition metals' compounds (d⁰ and d¹⁰ halides and oxides, metallocenes and two carbonyls), ωB97M-V is off by a mean of 0.22 eV (2.3%), which passes the limit of 5% that was set beforehand, as do its trends. It had no case like this one, so this counts as unchecked.", "On 23 measured adiabatic ionisation energies of transition metals' compounds (small oxides, carbonyls, Cp compounds and three monofluorides), ωB97M-V is off by a mean of 0.22 eV (2.9%), which passes the limit of 5% that was set beforehand, as do its trends. It had no case like this one, so this counts as unchecked.", "On 36 measured adiabatic electron affinities of transition metals' compounds (mostly oxides and carbonyls, with only two halides), ωB97M-V is off by a mean of 0.20 eV (9.8%), which passes the limit of 12% that was set beforehand, as do its trends. It had no case like this one, so this counts as unchecked.", "On 14 measured vertical detachment energies (two thirds of them of metal halides' closed-shell anions), ωB97M-V is off by a mean of 0.13 eV (2.7%), but that is too few to judge. It gave no value for 1 more. Its mean signed error is -2.0%, and its largest is 0.22 eV. Its differences between related molecules are 17% off, and 5 of the 5 that are clearly not zero have the right sign. The other methods' mean errors are PBE0-D3(BJ) 11.1% on 14, r²SCAN-D4 15.0% on 14, B2GP-PLYP-D3(BJ) 5.4% on 14, CCSD(T) 1.2% on 14.", "On 16 measured thresholds of dissociative ionisation (of halomethanes, three hydrides and three carbonyls), ωB97M-V is off by a mean of 0.25 eV (2.1%), which passes the limit of 3% that was set beforehand, as do its trends. It had no case like this one, so this counts as unchecked.", "Vertical affinities and the other thresholds have no check of their own."], "check_of_the_search": "120 of these molecules, of up to 25 atoms, were drawn at random and calculated again from other starts, with twice the search. Of 63 main-group ones, 59 kept their ionisation energies and adiabatic affinity within 0.05 eV (about 0.5% of an ionisation energy), and in 1 a value changed by over 0.2 eV or only one search found the ion. Of 57 with a transition metal, 54 kept their ionisation energies and adiabatic affinity within 0.05 eV (about 0.5% of an ionisation energy), and in none a value changed by over 0.2 eV or only one search found the ion.", "check_in_a_second_code": "Psi4 1.11 repeated ωB97M-V's single points for 56 small molecules drawn at random, from its own first guess and with no search for the electronic state. Of 99 adiabatic ionisation energies and affinities, 88 agree within 0.02 eV (about 0.2% of an ionisation energy, or 1% of an affinity), and 9 differ by over 0.1 eV. In 8 of those Psi4's total energies are the higher, as they would be if it stopped in a higher state. The median difference is 0.3 meV. ", "doubts": ["Some of these results are doubtful; see the notes after them."], "ionisation": {"vertical_ionisation_energy": {"eV": {"ωB97M-V": 8.86, "PBE0-D3(BJ)": 8.7, "r²SCAN-D4": 8.59, "B2GP-PLYP-D3(BJ)": 8.75, "CCSD(T)": 8.74}, "agreement": "They agree on its sign, and span 0.27 eV (3% of ωB97M-V's).", "of_which_eV": {"spin–orbit": 0.02}}, "adiabatic_ionisation_energy": {"the_ion_is": "rearranged", "eV": {"ωB97M-V": 8.24, "PBE0-D3(BJ)": 8.14, "r²SCAN-D4": 8.28, "B2GP-PLYP-D3(BJ)": 8.16, "CCSD(T)": 8.19}, "agreement": "They agree on its sign, and span 0.14 eV (2% of ωB97M-V's).", "of_which_eV": {"zero-point": -0.03, "spin–orbit": 0.01}}, "the_ion's_relaxation_from_the_neutral's_structure_in_ωB97M-V_eV": -0.57, "the_orbital_that_is_emptied_in_ωB97M-V": {"percent_on": {"Ru 4d": 78, "Cl 3p": 17}, "rms_radius_Å": 1.4, "without_that_electron_it_is_a": "triplet"}, "notes": ["RuH2Cl⁺ has 1 new H–H contact at a bonding distance (0.78 Å).", "A spectrum is unlikely to show the adiabatic value, since that form is so unlike the neutral, and a barrier may lie between them.", "In the search's def2-SVP, the lowest form with the neutral's bonds is a triplet 0.5 eV higher, which may not be a minimum."]}, "attachment": {"vertical_electron_affinity": {"eV": {"ωB97M-V": 1.45, "PBE0-D3(BJ)": 1.35, "r²SCAN-D4": 1.34, "B2GP-PLYP-D3(BJ)": 1.47, "CCSD(T)": 1.51}, "agreement": "They agree on its sign, and span 0.17 eV (12% of ωB97M-V's).", "of_which_eV": {"spin–orbit": -0.01}}, "adiabatic_electron_affinity": {"eV": {"ωB97M-V": 2.38, "PBE0-D3(BJ)": 2.28, "r²SCAN-D4": 2.28, "B2GP-PLYP-D3(BJ)": 2.35, "CCSD(T)": 2.4}, "agreement": "They agree on its sign, and span 0.12 eV (5% of ωB97M-V's).", "of_which_eV": {"zero-point": 0.09, "spin–orbit": 0.0}}, "anion's_vertical_detachment_energy": {"eV": {"ωB97M-V": 2.51, "PBE0-D3(BJ)": 2.33, "r²SCAN-D4": 2.33, "B2GP-PLYP-D3(BJ)": 2.49, "CCSD(T)": 2.48}, "agreement": "They agree on its sign, and span 0.18 eV (7% of ωB97M-V's).", "of_which_eV": {"spin–orbit": 0.01}}, "the_ion's_relaxation_from_the_neutral's_structure_in_ωB97M-V_eV": -0.83, "the_extra_electron's_orbital_in_the_relaxed_anion_in_ωB97M-V": {"percent_on": {"Ru 4d": 69, "Ru 5s": 24, "Cl 3p": 5}, "rms_radius_Å": 1.5, "without_that_electron_it_is_a": "quartet"}}, "breaking": {"a_threshold_is": "The least energy that an electron has to bring, for two parts at rest in their lowest forms. An ion can appear later than that, since no barrier or rate of breaking is calculated, and attachment happens only at the molecule's resonances, which aren't calculated either. A negative threshold means that the step gives out energy. To break a bond into neutrals or an ion pair, an electron usually has to excite the molecule first, which can take several eV more than the energy given. Only the breaks that are listed were calculated, and another, such as one within a ligand or the loss of H2 or HX, may need less.", "breaks": [{"parts": [{"species": "RuHCl", "name": "chlorohydridoruthenium", "spins": {"RuHCl": "quintet", "RuHCl⁺": "quartet", "RuHCl⁻": "quartet"}, "in_ωB97M-V_eV": {"adiabatic ionisation energy": 8.48, "adiabatic electron affinity": 2.36}}, {"species": "H", "name": "hydrogen atom", "spins": {"H": "doublet", "H⁺": "singlet", "H⁻": "singlet"}, "in_ωB97M-V_eV": {"adiabatic ionisation energy": 13.45, "adiabatic electron affinity": 0.76}}], "thresholds": [{"bond dissociation energy at 0 K": "RuH2Cl → RuHCl + H", "eV": {"ωB97M-V": 2.57, "PBE0-D3(BJ)": 2.4, "r²SCAN-D4": 2.58, "B2GP-PLYP-D3(BJ)": 2.49, "CCSD(T)": 2.49}, "agreement": "They agree on its sign, and span 0.18 eV (7% of ωB97M-V's).", "of_which_eV": {"zero-point": -0.26, "spin–orbit": 0.0}}, {"dissociative ionisation": "e⁻ + RuH2Cl → RuHCl⁺ + H + 2 e⁻", "eV": {"ωB97M-V": 11.04, "PBE0-D3(BJ)": 10.84, "r²SCAN-D4": 10.94, "B2GP-PLYP-D3(BJ)": 10.93, "CCSD(T)": 10.99}, "agreement": "They agree on its sign, and span 0.20 eV (2% of ωB97M-V's).", "of_which_eV": {"zero-point": -0.21, "spin–orbit": 0.03}, "dissociation_energy_of_RuH2Cl⁺_into_these_in_ωB97M-V_eV": 2.8}, {"dissociative ionisation": "e⁻ + RuH2Cl → RuHCl + H⁺ + 2 e⁻", "eV": {"ωB97M-V": 16.02, "PBE0-D3(BJ)": 16.04, "r²SCAN-D4": 16.19, "B2GP-PLYP-D3(BJ)": 16.07, "CCSD(T)": 16.09}, "agreement": "They agree on its sign, and span 0.17 eV (1% of ωB97M-V's).", "of_which_eV": {"zero-point": -0.26, "spin–orbit": 0.0}, "dissociation_energy_of_RuH2Cl⁺_into_these_in_ωB97M-V_eV": 7.77}, {"dissociative attachment": "e⁻ + RuH2Cl → RuHCl⁻ + H", "eV": {"ωB97M-V": 0.21, "PBE0-D3(BJ)": 0.3, "r²SCAN-D4": 0.49, "B2GP-PLYP-D3(BJ)": 0.2, "CCSD(T)": 0.22}, "agreement": "They agree on its sign, and span 0.29 eV (138% of ωB97M-V's).", "of_which_eV": {"zero-point": -0.27, "spin–orbit": -0.01}, "dissociation_energy_of_RuH2Cl⁻_into_these_in_ωB97M-V_eV": 2.59}, {"dissociative attachment": "e⁻ + RuH2Cl → RuHCl + H⁻", "eV": {"ωB97M-V": 1.8, "PBE0-D3(BJ)": 1.82, "r²SCAN-D4": 1.9, "B2GP-PLYP-D3(BJ)": 1.99, "CCSD(T)": 1.77}, "agreement": "They agree on its sign, and span 0.22 eV (12% of ωB97M-V's).", "of_which_eV": {"zero-point": -0.26, "spin–orbit": 0.0}, "dissociation_energy_of_RuH2Cl⁻_into_these_in_ωB97M-V_eV": 4.19}, {"ion pair": "e⁻ + RuH2Cl → RuHCl⁺ + H⁻ + e⁻", "eV": {"ωB97M-V": 10.28, "PBE0-D3(BJ)": 10.26, "r²SCAN-D4": 10.26, "B2GP-PLYP-D3(BJ)": 10.42, "CCSD(T)": 10.26}, "agreement": "They agree on its sign, and span 0.16 eV (2% of ωB97M-V's).", "of_which_eV": {"zero-point": -0.21, "spin–orbit": 0.03}}]}, {"parts": [{"species": "RuH2", "name": "ruthenium dihydride", "spins": {"RuH2": "triplet", "RuH2⁺": "quartet", "RuH2⁻": "quartet"}, "in_ωB97M-V_eV": {"adiabatic ionisation energy, to RuH2⁺ (rearranged)": 7.32, "adiabatic electron affinity": 1.06}, "notes": ["RuH2⁺ has 1 new H–H contact at a bonding distance (0.82 Å).", "In the search's def2-SVP, the lowest form with the neutral's bonds is a doublet 1.5 eV higher, which may not be a minimum."]}, {"species": "Cl", "name": "chlorine atom", "spins": {"Cl": "doublet", "Cl⁺": "triplet", "Cl⁻": "singlet"}, "in_ωB97M-V_eV": {"adiabatic ionisation energy": 12.99, "adiabatic electron affinity": 3.59}}], "thresholds": [{"bond dissociation energy at 0 K": "RuH2Cl → RuH2 + Cl", "eV": {"ωB97M-V": 3.4, "PBE0-D3(BJ)": 3.38, "r²SCAN-D4": 3.57, "B2GP-PLYP-D3(BJ)": 3.41, "CCSD(T)": 3.4}, "agreement": "They agree on its sign, and span 0.19 eV (6% of ωB97M-V's).", "of_which_eV": {"zero-point": -0.11, "spin–orbit": -0.02}}, {"dissociative ionisation": "e⁻ + RuH2Cl → RuH2⁺ (rearranged) + Cl + 2 e⁻", "eV": {"ωB97M-V": 10.72, "PBE0-D3(BJ)": 10.83, "r²SCAN-D4": 11.25, "B2GP-PLYP-D3(BJ)": 10.75, "CCSD(T)": 10.82}, "agreement": "They agree on its sign, and span 0.53 eV (5% of ωB97M-V's).", "of_which_eV": {"zero-point": -0.07, "spin–orbit": -0.03}, "dissociation_energy_of_RuH2Cl⁺_into_these_in_ωB97M-V_eV": 2.47}, {"dissociative ionisation": "e⁻ + RuH2Cl → RuH2 + Cl⁺ + 2 e⁻", "eV": {"ωB97M-V": 16.39, "PBE0-D3(BJ)": 16.36, "r²SCAN-D4": 16.59, "B2GP-PLYP-D3(BJ)": 16.3, "CCSD(T)": 16.3}, "agreement": "They agree on its sign, and span 0.29 eV (2% of ωB97M-V's).", "of_which_eV": {"zero-point": -0.11, "spin–orbit": 0.01}, "dissociation_energy_of_RuH2Cl⁺_into_these_in_ωB97M-V_eV": 8.14}, {"dissociative attachment": "e⁻ + RuH2Cl → RuH2⁻ + Cl", "eV": {"ωB97M-V": 2.34, "PBE0-D3(BJ)": 2.51, "r²SCAN-D4": 2.71, "B2GP-PLYP-D3(BJ)": 2.43, "CCSD(T)": 2.33}, "agreement": "They agree on its sign, and span 0.38 eV (16% of ωB97M-V's).", "of_which_eV": {"zero-point": -0.22, "spin–orbit": -0.05}, "dissociation_energy_of_RuH2Cl⁻_into_these_in_ωB97M-V_eV": 4.73}, {"dissociative attachment": "e⁻ + RuH2Cl → RuH2 + Cl⁻", "eV": {"ωB97M-V": -0.19, "PBE0-D3(BJ)": -0.14, "r²SCAN-D4": -0.01, "B2GP-PLYP-D3(BJ)": -0.1, "CCSD(T)": -0.12}, "agreement": "They leave its sign open, as one is within 0.05 eV of zero, and span 0.18 eV (95% of ωB97M-V's).", "of_which_eV": {"zero-point": -0.11, "spin–orbit": 0.02}, "dissociation_energy_of_RuH2Cl⁻_into_these_in_ωB97M-V_eV": 2.2}, {"ion pair": "e⁻ + RuH2Cl → RuH2⁺ (rearranged) + Cl⁻ + e⁻", "eV": {"ωB97M-V": 7.13, "PBE0-D3(BJ)": 7.31, "r²SCAN-D4": 7.68, "B2GP-PLYP-D3(BJ)": 7.24, "CCSD(T)": 7.3}, "agreement": "They agree on its sign, and span 0.55 eV (8% of ωB97M-V's).", "of_which_eV": {"zero-point": -0.07, "spin–orbit": 0.01}}]}], "notes": ["In ωB97M-V the lowest dissociative ionisation here is e⁻ + RuH2Cl → RuH2⁺ (rearranged) + Cl + 2 e⁻, at 10.72 eV. Another is lower in r²SCAN-D4.", "Of the thresholds given, the lowest whose ion keeps its own bonds is e⁻ + RuH2Cl → RuHCl⁺ + H + 2 e⁻, at 11.04 eV.", "In ωB97M-V the lowest dissociative attachment here is e⁻ + RuH2Cl → RuH2 + Cl⁻, at -0.19 eV. It's the lowest in the other methods too."]}, "structures": [{"species": "RuH2Cl", "spin": "doublet", "⟨S²⟩_in_ωB97M-V": 0.76, "spins_relaxed": ["doublet", "quartet", "sextet"], "starts_relaxed": {"by the learned potential": 42, "by DFT": 17}, "in_ωB97X-D3(BJ)": {"parts": [{"part": "Ru", "count": 1, "Hirshfeld_charge_e": 0.35, "Hirshfeld_spin": 0.93}, {"part": "H", "count": 2, "distances_Å": {"Ru–H": 1.534}, "Hirshfeld_charge_e": -0.07, "Hirshfeld_spin": -0.01}, {"part": "Cl", "count": 1, "distances_Å": {"Ru–Cl": 2.174}, "Hirshfeld_charge_e": -0.22, "Hirshfeld_spin": 0.09}], "angles_degrees": {"Cl–Ru–H": [97], "H–Ru–H": [71]}, "zero_point_energy_eV": 0.416, "harmonic_wavenumbers_cm⁻¹": "422 464 532 746 2243 2299", "atoms_Å": "Ru 0.000 0.000 0.000; H -0.325 1.372 -0.604; H -0.592 0.890 1.100; Cl 2.091 0.391 0.446"}}, {"species": "RuH2Cl⁺", "spin": "quintet", "⟨S²⟩_in_ωB97M-V": 6.01, "spins_relaxed": ["singlet", "triplet", "quintet"], "electronic_energies_of_other_low_spins_over_this_one_eV": {"triplet": {"ωB97M-V": 0.12, "PBE0-D3(BJ)": 0.21, "r²SCAN-D4": 0.2, "B2GP-PLYP-D3(BJ)": 0.28}, "singlet": {"ωB97M-V": 0.47, "PBE0-D3(BJ)": 0.55, "r²SCAN-D4": 0.48, "B2GP-PLYP-D3(BJ)": 0.63, "note": "This is a mixture of spins (⟨S²⟩ is 1.00 in ωB97M-V), so the pure singlet's gap may differ much."}}, "starts_relaxed": {"by the learned potential": 44, "by DFT": 22}, "in_ωB97X-D3(BJ)": {"parts": [{"part": "Ru", "count": 1, "Hirshfeld_charge_e": 0.83, "Hirshfeld_spin": 3.44}, {"part": "H", "count": 2, "distances_Å": {"Ru–H": 2.067}, "Hirshfeld_charge_e": 0.09, "Hirshfeld_spin": 0.03}, {"part": "Cl", "count": 1, "distances_Å": {"Ru–Cl": 2.144}, "Hirshfeld_charge_e": -0.01, "Hirshfeld_spin": 0.5}], "angles_degrees": {"Cl–Ru–H": [149], "H–Ru–H": [22]}, "zero_point_energy_eV": 0.389, "harmonic_wavenumbers_cm⁻¹": "61 199 466 609 987 3953", "atoms_Å": "Ru 0.000 0.000 0.000; H -1.561 1.321 -0.305; H -1.694 1.107 0.428; Cl 2.103 -0.317 0.270"}}, {"species": "RuH2Cl⁻", "spin": "triplet", "⟨S²⟩_in_ωB97M-V": 2.02, "spins_relaxed": ["singlet", "triplet", "quintet"], "electronic_energies_of_other_low_spins_over_this_one_eV": {"singlet": {"ωB97M-V": 0.4, "PBE0-D3(BJ)": 0.4, "r²SCAN-D4": 0.4, "B2GP-PLYP-D3(BJ)": 0.43, "note": "This is a mixture of spins (⟨S²⟩ is 0.99 in ωB97M-V), so the pure singlet's gap may differ much. It's probably about twice as large."}}, "starts_relaxed": {"by the learned potential": 60, "by DFT": 18}, "in_ωB97X-D3(BJ)": {"parts": [{"part": "Ru", "count": 1, "Hirshfeld_charge_e": -0.12, "Hirshfeld_spin": 1.94}, {"part": "H", "count": 2, "distances_Å": {"Ru–H": 1.608}, "Hirshfeld_charge_e": -0.18, "Hirshfeld_spin": 0.0}, {"part": "Cl", "count": 1, "distances_Å": {"Ru–Cl": 2.382}, "Hirshfeld_charge_e": -0.51, "Hirshfeld_spin": 0.06}], "angles_degrees": {"Cl–Ru–H": [142, 143], "H–Ru–H": [74]}, "zero_point_energy_eV": 0.33, "harmonic_wavenumbers_cm⁻¹": "158 272 280 707 1894 2015", "atoms_Å": "Ru 0.000 0.000 0.000; H -1.066 0.531 -1.080; H -1.091 0.834 0.831; Cl 2.000 -1.268 0.251"}}], "notes_on_the_results": {"doubts": ["One start of RuH2Cl rearranged or fell apart, and ended 0.3 eV lower in the search's def2-SVP. The values are for the intact form.", "The triplet of RuH2Cl⁺ lies too close to its quintet to be sure of its spin.", "The methods disagree on the spin of RuHCl: the triplet is lower in ωB97M-V, by up to 0.05 eV. The relaxed RuHCl is taken as the quintet in every method."]}, "run_times": ["search over shapes, conformers and spins, with the learned potential OrbMol-v2, 3 runs (3 to 4 atoms): 14 to 19 s each on 4 vCPUs (AMD EPYC, Intel Xeon).", "ωB97X-D3(BJ) relaxations of a neutral species, with its vibrations, and its single points in four functionals and with spin–orbit coupling, and its ions at that structure, its Hartree–Fock orbitals and its dipole in small fields, in PySCF, 5 runs (1 to 4 atoms): 6 to 391 s each on 4 vCPUs (AMD EPYC, Intel Xeon).", "CCSD(T) in a quadruple-zeta basis, in PySCF, 6 runs (3 to 4 atoms): 87 to 305 s each on 8 vCPUs (AMD EPYC, Intel Xeon).", "search over the ions' shapes, conformers and spins, with the learned potential OrbMol-v2, 3 runs (3 to 4 atoms): 19 to 33 s each on 4 vCPUs (AMD EPYC).", "ωB97X-D3(BJ) relaxations of a cation, with its vibrations, and its single points in four functionals and with spin–orbit coupling, in PySCF, 5 runs (1 to 4 atoms): 4 to 458 s each on 4 vCPUs (AMD EPYC, Intel Xeon).", "ωB97X-D3(BJ) relaxations of an anion, with its vibrations, and its single points in four functionals and with spin–orbit coupling, in PySCF, 5 runs (1 to 4 atoms): 4 to 417 s each on 4 vCPUs (AMD EPYC, Intel Xeon).", "CCSD(T) in a quadruple-zeta basis, in PySCF, 9 runs (1 to 3 atoms): 4 to 67 s each on 4 vCPUs (AMD EPYC)."]}